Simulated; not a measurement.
{"formula": "AgPdAs2O7", "space_group": "C2", "property": "a calculation that gave no result", "of": {"calculation": "a switching path"}, "method": {"name": "a switching path, for the crystal as relaxed in r²SCAN", "program": "The DFT code for the ground state"}, "notes": ["The remaining notes are on the crystal's structure and ground state.", "r²SCAN can choose the wrong magnetic order, or give one to a crystal that really has none."], "caution": "The crystal's structure or ground state is in some doubt; see the notes after the results.", "structure": {"cell": {"a": 6.909, "b": 8.795, "c": 4.739, "beta": 98.82}, "sites": [["Ag", "2a", 0, 0, 0], ["Pd", "2a", 0, 0.6092, 0], ["As", "4c", 0.222, 0.272, 0.417], ["O", "2b", 0, 0.1992, 0.5], ["O", "4c", 0.1263, 0.7872, 0.2697], ["O", "4c", 0.1935, 0.4344, 0.2375], ["O", "4c", 0.2256, 0.6163, 0.7777]], "relaxed_in": "r²SCAN", "starting_structure": "a calculated one from the Open Quantum Materials Database"}, "ground_state": {"method": "r²SCAN", "program": "dft", "energy_above_hull_meV_per_atom": 60, "magnetic_order": "antiferromagnetic"}, "notes_on_the_results": {"notes": ["The polarisation would be the change from a reference, a non-polar structure halfway to the reversed crystal, and each near one that DFT was given couldn't be relaxed, or changed too far as it relaxed. The search went on to far references, which take a large shear, or a shift of over 1.2 Å for some atom or 0.56 Å as a root mean square. A far one, in space group C222, lies 253 meV per atom above the crystal. It gives no polarisation, since it came out with no gap, or one under 0.15 eV, which in a magnet may be a failing of the calculation. Of six far references that were found, DFT was given only the one that a learned potential, PET-OMat, chose after relaxing each itself. No value here is the potential's.", "The remaining notes are on the crystal's structure and ground state.", "Without a U, the gap in r²SCAN of a compound with moments on an open d shell can be several times too narrow."]}, "run_times": {"this_calculation": ["r²SCAN relaxation, 7 runs (22 atoms, spin-polarised): from 40 s (384 k-points, 2 steps) to 68 s (72 k-points, 27 steps) on 16 vCPUs, summing to 6.5 min.", "The learned potential PET-OMat, screening of polarisation-switching paths (22 atoms, 6 paths): 35 s on 4 vCPUs (Intel Xeon).", "r²SCAN single point (22 atoms, 300 k-points, spin-polarised): 29 s on 16 vCPUs (AMD EPYC).", "Together these used 1.9 vCPU-hours."]}}